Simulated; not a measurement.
{"formula": "Ba5MgIn4", "space_group": "P4/mmm", "property": "orbital make-up of the electronic states", "method": {"name": "r²SCAN, with Löwdin's projections of the states", "program": "our DFT code", "known_error": "In our tests on 61 crystals, our DFT code and VASP agreed within 0.05 eV on a centre and 1 point on a share nine times in ten, but another choice of orbitals often changes a share by 10 to 60% of itself, and typically moves a centre by 0.1 eV, or by 0.3 for an early metal's d and 0.7 for a metal's p."}, "notes": ["Our DFT code projects the states on free atoms' orbitals, made orthogonal by Löwdin's method, and our own script averages over energy, so counts and shares are approximate.", "A shell's centre is the mean energy of the middle 80% of its filled states, over all its element's atoms, and its marks are the means around their 10% and 90% points. Its count includes its share of the bonds, so a formally empty shell has one too.", "Energies are from the Fermi level, and states are counted down to −17 eV. A shell may have gaps between its marks, so its centre is a mean and needn't be a level. Weight in a distant band can pull a mark far out, and the centre too.", "Densities of states are of both spins, and are converged to about 5%, except beside narrow peaks and in dips. Those at the Fermi level are averaged over about 0.1 eV, so beside a steep edge they take in its tail.", "The rest of the states lies in shells that aren't named, such as most elements' outer s, or in no orbital, as between the atoms. Most metals' empty p shells aren't projected on, so their neighbours' counts and shares take in part of that weight.", "The empty d shell of Ba is projected on for the shares, and not for the counts.", "The d shell of Ba is wide enough to take in part of the neighbours' states, so its weight at the Fermi level can be too high.", "These states are calculated without spin–orbit coupling, which would split Ba 5p and In 5p."], "values": {"filled_shells": {"Ba 5p": {"electrons_per_atom": 6.0, "centre_eV": -14.09, "lower_mark_eV": -14.4, "upper_mark_eV": -13.9}, "In 5s": {"electrons_per_atom": 1.7, "centre_eV": -4.99, "lower_mark_eV": -5.6, "upper_mark_eV": -3.7}, "In 5p": {"electrons_per_atom": 2.7, "centre_eV": -0.97, "lower_mark_eV": -4.5, "upper_mark_eV": -0.2}}, "states_at_the_fermi_level_per_eV_per_atom": 0.76, "mean_states_per_eV_per_atom_in_ranges_from_the_fermi_level": {"−1.5 to 0 eV": 0.85, "−0.3 to 0 eV": 0.76, "0 to 0.3 eV": 0.76, "0 to 1.5 eV": 0.71}, "shares_at_the_fermi_level_percent": {"In 5p": 47, "Ba 5d": 39, "In 5s": 2, "the rest": 12}, "states_at_the_fermi_level_per_eV_per_atom_of_its_element": {"Ba 5d": 0.59, "In 5s": 0.04, "In 5p": 0.88}}, "structure": {"cell": {"a": 4.271, "c": 21.615}, "sites": [["Ba", "1a", 0, 0, 0], ["Ba", "2g", 0, 0, 0.1969], ["Ba", "2g", 0, 0, 0.3912], ["Mg", "1d", 0.5, 0.5, 0.5], ["In", "2h", 0.5, 0.5, 0.0989], ["In", "2h", 0.5, 0.5, 0.2959]], "relaxed_in": "r²SCAN", "starting_structure": "a calculated one from the Alexandria database"}, "ground_state": {"method": "r²SCAN", "program": "our DFT code", "energy_above_hull_meV_per_atom": 71, "magnetic_order": "none"}, "notes_on_the_results": {"notes": ["Within 1.5 eV of the Fermi level the density of states, per eV and atom and averaged over about 0.1 eV, is highest (1.47) at the upper end of that range. Within 1.5 eV of the Fermi level it is lowest (0.44) at the lower end of that range."]}, "run_times": {"this_property": ["Our DFT code, r²SCAN single point with density of states, 2 runs (10 atoms, 192 k-points, 675-point k-mesh for the density of states): 18 to 22 s each on 16 vCPUs (AMD EPYC).", "Of these, the runs added for the analysis of the shells (methods run: r²SCAN) used 4.8 vCPU-minutes.", "Of these, the runs added for the analysis of the Fermi level (methods run: r²SCAN) used 5.9 vCPU-minutes.", "A calculation may also rest on runs that weren't added for it."]}}